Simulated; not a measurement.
{"formula": "Y2Mo3O12", "space_group": "P-42_1m", "property": "point defect", "of": {"defect": "O vacancy", "site": ["O", "8f", 0.0407, 0.8095, 0.0967]}, "method": {"name": "r²SCAN supercell at one k-point, searched from several starting structures in PBEsol, corrected for its size, and set against HSE06's band edges", "program": "VASP 6.6.1, with our DFT code for the band edges and the permittivity, and pydefect 0.10.1 for the correction", "known_error": "Seven anion vacancies' levels were 0.6 eV from measured ones on average; formation energies were 0.5 eV off for Schottky and Frenkel pairs, nearly all in halides, and a like calculation of neutral oxygen vacancies was 0.8 eV off."}, "notes": ["The remaining notes are on the crystal's structure and ground state.", "A real form can lie above another if it is made at high pressure or temperature. DFT can also misrank two forms, as r²SCAN puts rutile above anatase, and hcp Co above bcc.", "In a wide-gap oxide of Ti, V, Nb, Ta, Mo or W, the gap in r²SCAN is typically 0 to 15% below the measured edge of absorption, by our tests."], "caution": "Some of these results are doubtful; see the notes after them.", "structure": {"cell": {"a": 7.366, "c": 10.569}, "sites": [["Y", "4e", 0.1865, 0.6865, 0.2615], ["Mo", "2a", 0, 0, 0], ["Mo", "4e", 0.2069, 0.7069, 0.6444], ["O", "4e", 0.1946, 0.6946, 0.4789], ["O", "4e", 0.3734, 0.8734, 0.6904], ["O", "8f", 0.0045, 0.225, 0.704], ["O", "8f", 0.0407, 0.8095, 0.0967]], "relaxed_in": "r²SCAN", "starting_structure": "a calculated one from the Materials Project"}, "values": {"host_band_gap_eV": 5.02, "stable_charges": [2, 1, 0], "further_charges_may_be_stable": true, "transition_levels": [{"charges": "+2/+1", "above_valence_band_eV": 3.32, "below_conduction_band_eV": 1.7}, {"charges": "+1/0", "above_valence_band_eV": 4.01, "below_conduction_band_eV": 1.01}], "formation_energy_with_fermi_level_at_valence_band_top_eV": {"+2": -4.46, "+1": -1.14, "0": 2.88}, "formation_energy_with_fermi_level_in_mid_gap_eV": 0.57, "growth_for_these_energies": {"favours_the_defect": "most", "chemical_potentials_from_elements_at_0_K_eV": {"O": -2.36}, "in_equilibrium_with": ["solid Y₂MoO₆ from the Materials Project", "solid MoO₂ from the Materials Project"]}, "opposite_growth": {"chemical_potentials_from_elements_at_0_K_eV": {"O": -1.1}, "in_equilibrium_with": ["O₂ gas at 1000 K and 1 bar"], "adds_to_formation_energy_eV": 1.26}, "unpaired_electrons": {"+2": 0, "+1": 1, "0": 0}, "capture_of_a_carrier": {"charge_before": 1, "captures": "hole", "zero_phonon_line_eV": 3.32, "relaxation_energy_eV": 1.17, "mean_phonon_energy_meV": 73, "huang_rhys_factor": 16.1, "classical_barrier_to_nonradiative_capture_eV": 0.98, "emission_peak_if_radiative_eV": 2.15, "emission_width_at_300_K_eV": 0.73}}, "ground_state": {"method": "r²SCAN", "program": "our DFT code", "energy_above_hull_meV_per_atom": 8, "magnetic_order": "none"}, "notes_on_the_results": {"notes": ["Charges from +2 to 0 were calculated, in a supercell of 68 atoms whose images lie 10.4 Å apart. There, at one mean-value k-point, away from Γ, VASP relaxed eight defect structures with PBEsol, and then, with r²SCAN, the best at each charge that the defect held. A relaxation stops, often at its first step in the second functional, once it is predicted to gain under 4 meV more in the first or 8 meV in the second, and that gain is counted. One that runs out of steps may have up to 50 meV left. The size correction (after Kumagai and Oba) uses a static permittivity of 8.0 to 8.3 by axis. Of three sites it is on the one that is lowest at a charge of +2, by 0.09 and 0.28 eV in PBEsol. Its other charges were started only there, and on another site its levels may differ. Of the four sites that O has, only three were calculated.", "Aligned by the mean electrostatic potential, HSE06's valence-band top lies 0.70 eV below r²SCAN's, and its conduction-band bottom 0.36 eV above r²SCAN's, whose gap is 3.96 eV with the supercell's settings. Unless it is said below, a deep level stays put while those edges move, so its depth changes by that edge's shift.", "At a charge of +2, one O atom nearby moves 2.8 Å, into the empty site (so that the vacancy is then on that atom's site), and then has 1 Mo at 1.74 Å and 1 Y at 2.40 Å. At a charge of +1, with one unpaired electron and 77% of the atoms' spin on one Mo, one O atom nearby moves 3.0 Å, into the empty site (so that the vacancy is then on that atom's site), and then has 1 Mo at 1.76 Å and 1 Y at 2.27 Å. At a charge of 0, its nearest Mo (at first 1.76 Å away) moves about 0.05 Å inwards.", "At a charge of +1 the defect can capture a hole from the valence-band top, which frees 3.32 eV. The atoms then move, by 3.7 amu^½ Å in mass-weighted distance, and give 1.17 eV to phonons, so the emission peaks at 2.15 eV. Of that relaxation, 0.23 eV is the correction for the cell's size, mostly for the ions' polarisation beyond it. The motion and its forces are only those within the cell. By the forces that set off that motion, the phonons' mean energy is 73 meV, and so the Huang–Rhys factor is 16. That makes the band 0.69 eV wide at half its height in the cold, and 0.73 eV at 300 K. The two states' parabolas cross 0.98 eV up, which is the classical barrier to capture without light. Any error in HSE06's gap passes into these energies. Stiff modes rule the phonons' mean energy, so the Huang–Rhys factor is a lower bound. The hole is taken from its band's edge, though by this method it first traps itself in this crystal, by 0.69 eV, which would lower the zero-phonon line by as much. In our tests in GaN, this method's emission peaks were 0.15 to 0.9 eV too low.", "No run was made at a negative charge, since the search stops where PBEsol shows no level of the defect's own for more electrons, so such a state isn't ruled out.", "O₂ is taken as no richer than at 1000 K and 1 bar, and all else is at 0 K. With the Fermi level less than 2.23 eV above the valence-band top its energy is below zero, so it would form until it had pushed the Fermi level back.", "At a charge of +2 and +1 the vacancy has moved from the site that is named to a neighbouring one, which may be of another kind. Only the nearest neighbours are listed, so longer bonds may be left out. In such a compound of Mo, HSE06's gap may be too wide as well as too narrow, and the levels' depths err with it. The edges' error also passes into the formation energies of charged states, and of those with a shallow or localised carrier.", "The remaining notes are on the crystal's structure and ground state.", "The crystal lies 8 meV per atom above another structure of this formula, one built by analogy with a form of Sm₂Mo₃O₁₂, in space group C2/c."]}, "run_times": {"this_property": ["Our DFT code, r²SCAN single point (34 atoms, 3×3×3 k-mesh): 24 s on 4 vCPUs (Intel Xeon).", "Our DFT code, HSE06 single point with band energies (34 atoms, 8 k-points, bands at 1 k-point): 2.3 min on 16 vCPUs (Intel Xeon).", "Our DFT code, r²SCAN single point with band energies (34 atoms, 32 k-points, bands at 4 k-points): 42 s on 4 vCPUs (Intel Xeon).", "Our DFT code, r²SCAN DFPT Γ-point phonons, permittivity and Born charges with their ground state (34 atoms, 3×3×3 k-mesh, further k-points of its own for the field's response): 1.7 min on 16 vCPUs (AMD EPYC).", "pydefect, finite-size charge corrections, 10 runs: 2 to 3 s each on 4 vCPUs, summing to 22 s.", "Its runs, timed or not, include those on the perfect crystal, and any on an element, but not those behind its hull of competing phases."]}}